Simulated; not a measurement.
{"material": "amorphous Hf₂Sc₂O₇ on GaP", "family": "amorphous insulators on silicon, germanium and other cubic channels", "design": {"channel": "GaP", "host": "Hf", "guest": "Sc", "share": 0.5, "nitrogen": 0}, "what": "one periodic stack of amorphous Hf₂Sc₂O₇ and GaP(001), with two interfaces", "formula": "Ga48Hf22Sc22O89P40", "method": "A stack is periodic, with two abrupt interfaces on GaP(001), and has no native oxide, interlayer, hydrogen or fixed charge. Both of the channel's faces end in Ga. The insulator has just enough extra anions to take the electrons of the faces' cut bonds. The insulator was melted and quenched between the faces by the learned potential PET-MAD, with every mass set to 25 u, under restraints that keep the channel whole, its back bonds free of anions, the anions apart and the film unpolarised. Then r²SCAN relaxed it for up to about eight steps at one k-point, with the channel's inner planes held, and lined up the two sides by the potentials at their atoms. The insulator's edges are medians over 6 cells of the glass alone, which PET-MAD quenched and r²SCAN relaxed. They are from PBE0 with 1/ε∞ of exact exchange, in one snapshot of PET-MAD's zero-point and 300 K vibrations. The channel's edges are HSE06's at r²SCAN's lattice, with the valence edge raised as spin–orbit coupling raises r²SCAN's. The code is our DFT code, but for the channel's lattice and spin–orbit shift and the glass's ε∞, which are VASP's.", "check_against_measurements": {"summary": "This method failed its check, against internal photoemission from one group on 12 channels and photoemission from seven groups on silicon. Between channels, a change in the insulator's conduction edge over the channel's valence edge was 0.68 eV off (root mean square), where 0.5 was allowed and predicting no change gives 0.70. A change of insulator was 0.69 eV off for electrons, against 0.64, and 0.87 for holes, against 0.92. Without silica, both were about twice as far off as predicting no change. Against internal photoemission, the conduction edges of insulators other than silica lay 0.5 eV too low on silicon, on average, and 0.5 eV too high on germanium. Barriers for holes were 0.7 eV too high on average, and Al₂O₃'s and HfO₂'s on silicon 0.9 to 2.3 eV too high. Nine of the alloy channels weren't compared, SiGe among them. The channel's gap, which the barrier for electrons subtracts, is unchecked, as are the density, the permittivity and the bonds.", "properties": {}}, "caveats": ["The potential feels no long-range field, and it sets where the ions near the interface end up, and so the interface's dipole. Melting eight pairs again in r²SCAN moved their mean barriers by up to 0.7 eV, and the standard errors leave that out.", "A stack has a gap if r²SCAN gives it over 0.3 eV at its one k-point. The others are averaged in, and the mean is unsound if they are the majority.", "By our own rule, a cell is partly crystallised if its cations' strongest Bragg peak is over half a perfect crystal's. Glassy ones have 0.15 to 0.4 of it, and some lie between.", "The hybrid's gaps of these glasses can miss those of real films by about 2 eV either way. Silica's is 9.9 eV against a measured 8.9 (Afanas'ev and Stesmans, 2000)."], "this_stack": {"electron_barrier_ev": 1.407, "hole_barrier_ev": 2.436, "r2scan_gap_at_one_k_point_ev": 2.361}, "mean_of_all_stacks": {"electron_barrier_ev": 1.483, "hole_barrier_ev": 2.359, "percent_with_a_gap": 100.0}, "partly_crystallised": false, "strongest_bragg_peak_of_the_cations": 0.319, "mean_atom_of_the_channel_faces": {"bonds_to_insulator_anions": 2.0, "bonds_to_insulator_cations": 0.125, "bonds_along_the_face": 0.0, "share_with_under_four_bonds": 0.0}, "largest_force_left_ev_angstrom": 0.151, "quench_ps": 13.8, "structure_from_learned_potential": {"lattice_angstrom": [[10.9, 0.0, 0.0], [0.0, 10.9, 0.0], [0.0, 0.0, 30.501]], "sites_fractional": [["Ga", 0.9614, 0.9891, 0.4437], ["Ga", 0.2684, 0.2534, 0.4481], ["Ga", 0.0469, 0.5171, 0.4418], ["Ga", 0.2362, 0.7719, 0.4497], ["Ga", 0.5382, 0.0029, 0.4487], ["Ga", 0.7343, 0.2454, 0.4483], ["Ga", 0.4887, 0.4707, 0.4519], ["Ga", 0.7739, 0.7503, 0.4498], ["P", 0.1416, 0.3688, 0.3999], ["P", 0.3826, 0.1117, 0.4063], ["P", 0.1129, 0.8831, 0.4014], ["P", 0.3789, 0.6324, 0.4108], ["P", 0.623, 0.376, 0.4018], ["P", 0.8651, 0.1334, 0.4004], ["P", 0.6393, 0.8659, 0.4022], ["P", 0.8852, 0.6174, 0.4038], ["Ga", 0.0017, 0.2515, 0.3571], ["Ga", 0.25, 0.0004, 0.3588], ["Ga", 0.999, 0.7501, 0.3572], ["Ga", 0.2608, 0.508, 0.3586], ["Ga", 0.4974, 0.2454, 0.3587], ["Ga", 0.7493, 0.9995, 0.3561], ["Ga", 0.5011, 0.748, 0.3599], ["Ga", 0.7513, 0.5001, 0.3582], ["P", 0.125, 0.125, 0.3127], ["P", 0.375, 0.375, 0.3127], ["P", 0.125, 0.625, 0.3127], ["P", 0.375, 0.875, 0.3127], ["P", 0.625, 0.125, 0.3127], ["P", 0.875, 0.375, 0.3127], ["P", 0.625, 0.625, 0.3127], ["P", 0.875, 0.875, 0.3127], ["Ga", 0.0, 0.0, 0.268], ["Ga", 0.25, 0.25, 0.268], ["Ga", 0.0, 0.5, 0.268], ["Ga", 0.25, 0.75, 0.268], ["Ga", 0.5, 0.0, 0.268], ["Ga", 0.75, 0.25, 0.268], ["Ga", 0.5, 0.5, 0.268], ["Ga", 0.75, 0.75, 0.268], ["P", 0.125, 0.375, 0.2234], ["P", 0.375, 0.125, 0.2234], ["P", 0.125, 0.875, 0.2234], ["P", 0.375, 0.625, 0.2234], ["P", 0.625, 0.375, 0.2234], ["P", 0.875, 0.125, 0.2234], ["P", 0.625, 0.875, 0.2234], ["P", 0.875, 0.625, 0.2234], ["Ga", 0.0, 0.25, 0.1787], ["Ga", 0.25, 0.0, 0.1787], ["Ga", 0.0, 0.75, 0.1787], ["Ga", 0.25, 0.5, 0.1787], ["Ga", 0.5, 0.25, 0.1787], ["Ga", 0.75, 0.0, 0.1787], ["Ga", 0.5, 0.75, 0.1787], ["Ga", 0.75, 0.5, 0.1787], ["P", 0.125, 0.125, 0.134], ["P", 0.375, 0.375, 0.134], ["P", 0.125, 0.625, 0.134], ["P", 0.375, 0.875, 0.134], ["P", 0.625, 0.125, 0.134], ["P", 0.875, 0.375, 0.134], ["P", 0.625, 0.625, 0.134], ["P", 0.875, 0.875, 0.134], ["Ga", 0.0044, 0.0037, 0.0884], ["Ga", 0.2462, 0.2491, 0.0859], ["Ga", 0.0036, 0.5039, 0.0859], ["Ga", 0.2518, 0.7423, 0.0874], ["Ga", 0.5033, 0.9967, 0.089], ["Ga", 0.7511, 0.2506, 0.0895], ["Ga", 0.502, 0.4981, 0.0891], ["Ga", 0.7494, 0.7489, 0.0897], ["P", 0.1364, 0.3855, 0.0363], ["P", 0.3753, 0.1135, 0.0429], ["P", 0.1271, 0.8734, 0.044], ["P", 0.384, 0.6173, 0.0411], ["P", 0.6284, 0.3749, 0.0448], ["P", 0.8836, 0.1381, 0.0434], ["P", 0.631, 0.8744, 0.0435], ["P", 0.8665, 0.6269, 0.0432], ["Ga", 0.974, 0.2945, 0.997], ["Ga", 0.2852, 0.9537, 0.9997], ["Ga", 0.972, 0.7758, 0.0023], ["Ga", 0.3103, 0.4688, 0.989], ["Ga", 0.513, 0.2357, 0.0041], ["Ga", 0.7597, 0.0064, 0.0035], ["Ga", 0.5222, 0.7345, 0.9977], ["Ga", 0.7352, 0.5098, 0.9956], ["O", 0.2337, 0.0009, 0.9444], ["O", 0.6123, 0.269, 0.8808], ["O", 0.2625, 0.4519, 0.6431], ["O", 0.6949, 0.3557, 0.7937], ["O", 0.2855, 0.9208, 0.5852], ["O", 0.7837, 0.0071, 0.5665], ["O", 0.7912, 0.7742, 0.8828], ["Hf", 0.7518, 0.4858, 0.5237], ["Sc", 0.3922, 0.4396, 0.7967], ["O", 0.8199, 0.6987, 0.7844], ["Hf", 0.1497, 0.6476, 0.9157], ["O", 0.6439, 0.05, 0.843], ["Hf", 0.0101, 0.2625, 0.5131], ["O", 0.583, 0.918, 0.9112], ["O", 0.5569, 0.9185, 0.5011], ["O", 0.5802, 0.4447, 0.5044], ["Hf", 0.1828, 0.6341, 0.7688], ["O", 0.0316, 0.4426, 0.496], ["O", 0.2724, 0.7696, 0.8875], ["Sc", 0.2804, 0.1174, 0.8022], ["Sc", 0.8754, 0.645, 0.7152], ["Hf", 0.4831, 0.0906, 0.7125], ["Sc", 0.6242, 0.0645, 0.5403], ["Sc", 0.6465, 0.3616, 0.7258], ["O", 0.4564, 0.8482, 0.8473], ["O", 0.6988, 0.75, 0.5815], ["O", 0.7245, 0.4811, 0.5888], ["Sc", 0.4371, 0.8276, 0.7789], ["O", 0.2791, 0.9015, 0.4842], ["O", 0.8667, 0.9241, 0.8274], ["O", 0.9106, 0.5843, 0.5514], ["O", 0.8228, 0.5245, 0.8433], ["O", 0.6254, 0.1728, 0.7442], ["O", 0.3851, 0.3499, 0.4744], ["Hf", 0.6234, 0.1011, 0.9116], ["Sc", 0.5736, 0.7609, 0.535], ["Hf", 0.6472, 0.8526, 0.8507], ["Sc", 0.1573, 0.1334, 0.909], ["Hf", 0.9216, 0.6757, 0.8463], ["O", 0.9516, 0.2721, 0.8526], ["O", 0.3742, 0.235, 0.7155], ["O", 0.0053, 0.2693, 0.5755], ["O", 0.4094, 0.9541, 0.6724], ["O", 0.5425, 0.4195, 0.6718], ["O", 0.1679, 0.8619, 0.6675], ["Hf", 0.4085, 0.0362, 0.611], ["Sc", 0.9323, 0.9354, 0.5388], ["O", 0.0278, 0.7898, 0.8893], ["Hf", 0.8105, 0.8938, 0.7687], ["O", 0.1173, 0.9922, 0.7866], ["O", 0.2838, 0.5348, 0.9344], ["O", 0.8443, 0.3877, 0.9667], ["O", 0.8113, 0.0971, 0.9126], ["Sc", 0.9854, 0.1148, 0.8144], ["Sc", 0.4681, 0.3046, 0.5354], ["Hf", 0.1137, 0.845, 0.6038], ["O", 0.2306, 0.4938, 0.5471], ["O", 0.5626, 0.9546, 0.5921], ["O", 0.6337, 0.8744, 0.7816], ["O", 0.0742, 0.0228, 0.5784], ["O", 0.6337, 0.1245, 0.9781], ["O", 0.0713, 0.7346, 0.8068], ["O", 0.957, 0.5858, 0.6538], ["O", 0.2343, 0.2862, 0.8818], ["Sc", 0.8978, 0.9228, 0.9044], ["O", 0.2395, 0.6132, 0.7045], ["Hf", 0.3857, 0.9339, 0.9058], ["O", 0.4256, 0.2498, 0.8121], ["O", 0.7529, 0.2815, 0.6733], ["O", 0.0305, 0.5551, 0.7353], ["Sc", 0.0967, 0.9157, 0.7263], ["O", 0.4326, 0.6593, 0.645], ["Hf", 0.0798, 0.1835, 0.6268], ["O", 0.0584, 0.547, 0.8709], ["Sc", 0.1107, 0.3709, 0.8415], ["Sc", 0.6396, 0.3314, 0.6196], ["Hf", 0.8295, 0.6451, 0.6096], ["O", 0.4839, 0.746, 0.7227], ["O", 0.1316, 0.2222, 0.8004], ["O", 0.4479, 0.3899, 0.5932], ["O", 0.2661, 0.1772, 0.6271], ["O", 0.0379, 0.0298, 0.8739], ["O", 0.0645, 0.325, 0.6682], ["Sc", 0.4129, 0.3174, 0.8984], ["Sc", 0.2434, 0.0203, 0.5282], ["O", 0.1342, 0.6447, 0.4708], ["Sc", 0.1373, 0.8837, 0.8452], ["O", 0.353, 0.6527, 0.8016], ["O", 0.8703, 0.0773, 0.758], ["O", 0.4161, 0.339, 0.9664], ["O", 0.1819, 0.1957, 0.4966], ["Hf", 0.3331, 0.771, 0.6842], ["O", 0.6273, 0.242, 0.5622], ["O", 0.438, 0.6579, 0.5479], ["O", 0.7159, 0.9936, 0.6787], ["O", 0.7316, 0.688, 0.6667], ["O", 0.822, 0.3266, 0.4938], ["O", 0.9187, 0.8195, 0.6084], ["O", 0.8708, 0.8709, 0.4753], ["O", 0.4037, 0.8481, 0.9696], ["O", 0.0253, 0.2274, 0.9433], ["Hf", 0.094, 0.6073, 0.5359], ["O", 0.6282, 0.1353, 0.4744], ["O", 0.8766, 0.8998, 0.9718], ["O", 0.0705, 0.7995, 0.5389], ["O", 0.4355, 0.1187, 0.9105], ["O", 0.4342, 0.4692, 0.8588], ["O", 0.408, 0.1194, 0.5467], ["O", 0.5255, 0.4926, 0.7568], ["Hf", 0.345, 0.5628, 0.5913], ["O", 0.9365, 0.8297, 0.7238], ["Sc", 0.8715, 0.2725, 0.91], ["Hf", 0.1045, 0.4998, 0.6761], ["Hf", 0.6967, 0.5477, 0.7985], ["Sc", 0.4215, 0.6535, 0.8613], ["O", 0.178, 0.6677, 0.6002], ["O", 0.5092, 0.1759, 0.646], ["Hf", 0.6031, 0.2107, 0.8152], ["Sc", 0.73, 0.9043, 0.6184], ["O", 0.0627, 0.6729, 0.9687], ["O", 0.2096, 0.4631, 0.7935], ["O", 0.405, 0.0139, 0.7651], ["O", 0.5958, 0.6679, 0.8349], ["O", 0.2525, 0.8145, 0.747], ["O", 0.7386, 0.5264, 0.7302], ["O", 0.7036, 0.6543, 0.4942], ["Hf", 0.3763, 0.316, 0.6559], ["Hf", 0.823, 0.125, 0.6967], ["O", 0.6219, 0.618, 0.9706], ["Sc", 0.5712, 0.61, 0.6913], ["O", 0.9831, 0.0799, 0.6696], ["O", 0.2723, 0.0154, 0.857], ["O", 0.9705, 0.0804, 0.4962]]}, "structure_after_r2scan": {"lattice_angstrom": [[10.9, 0.0, 0.0], [0.0, 10.9, 0.0], [0.0, 0.0, 30.501]], "sites_fractional": [["Ga", 0.96, 0.9905, 0.4438], ["Ga", 0.2675, 0.2555, 0.4485], ["Ga", 0.0419, 0.5206, 0.441], ["Ga", 0.237, 0.7727, 0.4494], ["Ga", 0.5346, 0.0027, 0.452], ["Ga", 0.7296, 0.2429, 0.4497], ["Ga", 0.4887, 0.4712, 0.453], ["Ga", 0.7724, 0.7516, 0.4492], ["P", 0.1389, 0.3701, 0.4006], ["P", 0.3822, 0.1124, 0.4072], ["P", 0.1126, 0.8848, 0.4018], ["P", 0.3786, 0.6317, 0.4112], ["P", 0.6221, 0.3763, 0.4026], ["P", 0.8625, 0.1339, 0.4008], ["P", 0.6349, 0.868, 0.4036], ["P", 0.8831, 0.6202, 0.4028], ["Ga", 0.0006, 0.251, 0.3572], ["Ga", 0.2504, 0.0013, 0.3588], ["Ga", 0.9999, 0.7514, 0.3568], ["Ga", 0.2601, 0.5075, 0.3587], ["Ga", 0.4974, 0.2454, 0.359], ["Ga", 0.7477, 0.9986, 0.3565], ["Ga", 0.5003, 0.748, 0.3599], ["Ga", 0.7502, 0.4994, 0.358], ["P", 0.125, 0.125, 0.3127], ["P", 0.375, 0.375, 0.3127], ["P", 0.125, 0.625, 0.3127], ["P", 0.375, 0.875, 0.3127], ["P", 0.625, 0.125, 0.3127], ["P", 0.875, 0.375, 0.3127], ["P", 0.625, 0.625, 0.3127], ["P", 0.875, 0.875, 0.3127], ["Ga", 0.0, 0.0, 0.268], ["Ga", 0.25, 0.25, 0.268], ["Ga", 0.0, 0.5, 0.268], ["Ga", 0.25, 0.75, 0.268], ["Ga", 0.5, 0.0, 0.268], ["Ga", 0.75, 0.25, 0.268], ["Ga", 0.5, 0.5, 0.268], ["Ga", 0.75, 0.75, 0.268], ["P", 0.125, 0.375, 0.2234], ["P", 0.375, 0.125, 0.2234], ["P", 0.125, 0.875, 0.2234], ["P", 0.375, 0.625, 0.2234], ["P", 0.625, 0.375, 0.2234], ["P", 0.875, 0.125, 0.2234], ["P", 0.625, 0.875, 0.2234], ["P", 0.875, 0.625, 0.2234], ["Ga", 0.0, 0.25, 0.1787], ["Ga", 0.25, 0.0, 0.1787], ["Ga", 0.0, 0.75, 0.1787], ["Ga", 0.25, 0.5, 0.1787], ["Ga", 0.5, 0.25, 0.1787], ["Ga", 0.75, 0.0, 0.1787], ["Ga", 0.5, 0.75, 0.1787], ["Ga", 0.75, 0.5, 0.1787], ["P", 0.125, 0.125, 0.134], ["P", 0.375, 0.375, 0.134], ["P", 0.125, 0.625, 0.134], ["P", 0.375, 0.875, 0.134], ["P", 0.625, 0.125, 0.134], ["P", 0.875, 0.375, 0.134], ["P", 0.625, 0.625, 0.134], ["P", 0.875, 0.875, 0.134], ["Ga", 0.002, 0.0049, 0.0884], ["Ga", 0.2449, 0.2488, 0.0864], ["Ga", 0.0019, 0.5044, 0.0864], ["Ga", 0.2489, 0.7445, 0.0874], ["Ga", 0.4998, 0.999, 0.0891], ["Ga", 0.7481, 0.2525, 0.0897], ["Ga", 0.4988, 0.5006, 0.0888], ["Ga", 0.7469, 0.7511, 0.0897], ["P", 0.1302, 0.3828, 0.0375], ["P", 0.3696, 0.1129, 0.043], ["P", 0.1227, 0.8741, 0.044], ["P", 0.3772, 0.6188, 0.0409], ["P", 0.6227, 0.3747, 0.045], ["P", 0.8771, 0.137, 0.0439], ["P", 0.6251, 0.8758, 0.0439], ["P", 0.864, 0.6268, 0.0441], ["Ga", 0.9665, 0.292, 0.9981], ["Ga", 0.2797, 0.9536, 0.9986], ["Ga", 0.9647, 0.7784, 0.0031], ["Ga", 0.2963, 0.4672, 0.9908], ["Ga", 0.5043, 0.2373, 0.0039], ["Ga", 0.7482, 0.0107, 0.0029], ["Ga", 0.5159, 0.7373, 0.9977], ["Ga", 0.7307, 0.5108, 0.9973], ["O", 0.2199, 0.9983, 0.9443], ["O", 0.5921, 0.2793, 0.8831], ["O", 0.224, 0.441, 0.6413], ["O", 0.7, 0.3573, 0.7923], ["O", 0.2797, 0.9283, 0.5861], ["O", 0.7839, 0.0156, 0.5686], ["O", 0.7812, 0.8015, 0.8732], ["Hf", 0.7533, 0.4847, 0.5239], ["Sc", 0.3665, 0.4451, 0.7998], ["O", 0.8114, 0.6831, 0.7853], ["Hf", 0.1372, 0.6485, 0.9145], ["O", 0.6161, 0.0698, 0.84], ["Hf", 0.0081, 0.2659, 0.5116], ["O", 0.5698, 0.9229, 0.9045], ["O", 0.557, 0.9193, 0.505], ["O", 0.58, 0.4456, 0.5058], ["Hf", 0.1627, 0.6353, 0.7678], ["O", 0.0154, 0.4497, 0.4955], ["O", 0.2654, 0.7683, 0.8872], ["Sc", 0.2558, 0.1257, 0.8045], ["Sc", 0.8561, 0.6578, 0.7188], ["Hf", 0.4441, 0.1068, 0.7154], ["Sc", 0.6209, 0.0684, 0.5435], ["Sc", 0.6345, 0.3649, 0.7269], ["O", 0.4399, 0.8633, 0.8411], ["O", 0.6917, 0.7624, 0.5813], ["O", 0.7153, 0.4901, 0.5891], ["Sc", 0.4148, 0.8346, 0.775], ["O", 0.2859, 0.8998, 0.4845], ["O", 0.8205, 0.965, 0.8109], ["O", 0.9042, 0.5911, 0.5522], ["O", 0.7897, 0.5341, 0.8506], ["O", 0.5836, 0.1835, 0.7481], ["O", 0.3837, 0.3516, 0.4752], ["Hf", 0.6038, 0.1054, 0.9099], ["Sc", 0.5743, 0.7533, 0.5325], ["Hf", 0.6397, 0.8777, 0.839], ["Sc", 0.1407, 0.1289, 0.9081], ["Hf", 0.9033, 0.6743, 0.8457], ["O", 0.9315, 0.2737, 0.8551], ["O", 0.3347, 0.2501, 0.7153], ["O", 0.0057, 0.2753, 0.5738], ["O", 0.3887, 0.9589, 0.6747], ["O", 0.5247, 0.4292, 0.6736], ["O", 0.1497, 0.848, 0.6664], ["Hf", 0.4043, 0.0411, 0.614], ["Sc", 0.9245, 0.9391, 0.5373], ["O", 0.0124, 0.7918, 0.8881], ["Hf", 0.775, 0.9547, 0.7491], ["O", 0.0952, 0.9964, 0.7857], ["O", 0.2578, 0.5269, 0.9369], ["O", 0.8372, 0.387, 0.9692], ["O", 0.7921, 0.0961, 0.9125], ["Sc", 0.9586, 0.1204, 0.8135], ["Sc", 0.4637, 0.3062, 0.5358], ["Hf", 0.1079, 0.8487, 0.6021], ["O", 0.2202, 0.4949, 0.5439], ["O", 0.5669, 0.9744, 0.6001], ["O", 0.6104, 0.8952, 0.7699], ["O", 0.0679, 0.0296, 0.5792], ["O", 0.6218, 0.1254, 0.9773], ["O", 0.0546, 0.7351, 0.8064], ["O", 0.9424, 0.5858, 0.654], ["O", 0.2138, 0.2867, 0.8832], ["Sc", 0.8842, 0.9257, 0.9066], ["O", 0.2146, 0.6059, 0.7031], ["Hf", 0.3734, 0.9358, 0.9034], ["O", 0.3998, 0.2597, 0.8169], ["O", 0.7386, 0.2963, 0.6731], ["O", 0.0063, 0.5527, 0.7365], ["Sc", 0.0786, 0.9264, 0.7227], ["O", 0.4139, 0.6564, 0.6432], ["Hf", 0.0841, 0.1771, 0.6218], ["O", 0.0395, 0.5475, 0.8716], ["Sc", 0.0885, 0.3727, 0.8434], ["Sc", 0.627, 0.3431, 0.6208], ["Hf", 0.8201, 0.6534, 0.609], ["O", 0.4638, 0.7366, 0.7214], ["O", 0.108, 0.228, 0.8016], ["O", 0.4347, 0.3951, 0.5938], ["O", 0.2626, 0.1842, 0.625], ["O", 0.014, 0.0285, 0.8721], ["O", 0.0081, 0.3074, 0.6691], ["Sc", 0.3924, 0.3246, 0.8991], ["Sc", 0.2495, 0.0226, 0.5271], ["O", 0.1296, 0.6487, 0.4698], ["Sc", 0.1174, 0.887, 0.8427], ["O", 0.3345, 0.6544, 0.7994], ["O", 0.865, 0.1308, 0.7513], ["O", 0.4048, 0.3411, 0.9678], ["O", 0.1817, 0.1978, 0.4974], ["Hf", 0.3112, 0.7617, 0.6835], ["O", 0.62, 0.2473, 0.5654], ["O", 0.4336, 0.6554, 0.547], ["O", 0.7599, 0.0217, 0.6807], ["O", 0.7233, 0.7104, 0.6661], ["O", 0.8171, 0.3215, 0.4956], ["O", 0.9141, 0.824, 0.608], ["O", 0.8655, 0.8744, 0.4751], ["O", 0.3996, 0.8522, 0.9686], ["O", 0.0096, 0.2197, 0.9446], ["Hf", 0.0856, 0.6129, 0.5342], ["O", 0.6211, 0.1377, 0.4772], ["O", 0.8655, 0.9003, 0.9733], ["O", 0.0629, 0.8076, 0.5372], ["O", 0.417, 0.1216, 0.9112], ["O", 0.4151, 0.4822, 0.8613], ["O", 0.4082, 0.1201, 0.5478], ["O", 0.5134, 0.4756, 0.7648], ["Hf", 0.3322, 0.565, 0.5881], ["O", 0.912, 0.8463, 0.726], ["Sc", 0.8552, 0.2716, 0.9126], ["Hf", 0.0725, 0.4856, 0.6786], ["Hf", 0.6815, 0.5515, 0.799], ["Sc", 0.4138, 0.6678, 0.8569], ["O", 0.1729, 0.6742, 0.5954], ["O", 0.4907, 0.1847, 0.651], ["Hf", 0.5825, 0.2339, 0.8164], ["Sc", 0.7345, 0.9156, 0.6214], ["O", 0.0516, 0.6801, 0.9672], ["O", 0.1841, 0.4677, 0.7951], ["O", 0.3669, 0.0208, 0.7655], ["O", 0.5817, 0.6881, 0.8279], ["O", 0.2335, 0.8137, 0.7454], ["O", 0.7118, 0.5398, 0.7274], ["O", 0.7048, 0.6525, 0.4938], ["Hf", 0.362, 0.33, 0.6563], ["Hf", 0.8679, 0.1729, 0.6898], ["O", 0.6206, 0.6221, 0.9733], ["Sc", 0.5636, 0.6201, 0.6868], ["O", 0.0191, 0.0691, 0.6719], ["O", 0.249, 0.0188, 0.8583], ["O", 0.9693, 0.0832, 0.4962]]}, "definitions": "The barrier for holes is the channel's valence edge less the insulator's, and that for electrons is the insulator's conduction edge less the channel's. By our own rule, the glass's valence edge passes over one filled level for every 20 anions, which in oxides usually puts it 0.2 to 0.7 eV under the highest, and with nitrogen can put it further. Its conduction edge passes over up to as many empty levels that are spread over fewer than ten atoms.", "run_times": ["r²SCAN and HSE06 on the channel's crystal in our DFT code (8 atoms): 15 s on 16 vCPUs (AMD EPYC).", "melt, quench and vibrations of the glass with PET-MAD, 6 runs (99 atoms): 1,914 to 2,050 s each on 4 vCPUs (AMD EPYC).", "r²SCAN relaxation of the glass in our DFT code, 6 runs (99 atoms): 105 to 473 s each on 16 vCPUs (AMD EPYC, Intel Xeon).", "levels of the glass in our DFT code, once with HSE06 and twice with dielectric-dependent PBE0, 6 runs (99 atoms): 345 to 867 s each on 16 vCPUs (AMD EPYC, Intel Xeon).", "melt and quench of the insulator on the channel with PET-MAD, 10 runs (221 atoms): 519 to 1,224 s each on 16 vCPUs (AMD EPYC, Intel Xeon).", "r²SCAN relaxation of the stack in our DFT code, 10 runs (221 atoms): 170 to 660 s each on 16 vCPUs (AMD EPYC, Intel Xeon)."]}